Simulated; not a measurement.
{"formula": "CdTe", "space_group": "F-43m", "property": "point defect", "of": {"defect": "Fe on Cd's site"}, "method": {"name": "r²SCAN+rVV10 supercell at one k-point, searched from several starting structures in PBEsol, corrected for its size, and set against HSE06's band edges, with the energies of the states that are stable or nearly so from a larger supercell of 128 atoms", "program": "VASP 6.6.1, with our DFT code for the band edges and the permittivity, and pydefect 0.10.1 for the correction", "known_error": "Twenty-nine levels of Ti to Cu, nearly all in tetrahedral semiconductors, were 0.2 eV from measured ones on average, but both in gaps of over 3.5 eV were 0.8 too high; formation energies were 0.5 eV off for Schottky and Frenkel pairs, nearly all in halides, and a like calculation of neutral oxygen vacancies was 0.8 eV off; those tests had no larger supercell. This method failed a later check on 3d metals on a host atom's site, though it would have passed without the cases in Ge. It missed 8 of 35 measured levels, and we allowed at most a fifth. With each missed one put at a band edge, it was off by 19% of the gap on average, and a guess of mid-gap by 23%. That leaves out 10 more, which it hadn't been run for. Of the 19 in hosts other than Ge it missed 1, and was off by 10%, against that guess's 24%."}, "notes": ["Charges from +2 to −2 were calculated, in a supercell of 54 atoms whose images lie 13.8 Å apart. There, at one mean-value k-point, away from Γ, VASP relaxed 25 defect structures with PBEsol, and then, with r²SCAN+rVV10, the best at each charge that the defect held. A relaxation stops, often at its first step in the second functional, once it is predicted to gain under 4 meV more in the first or 8 meV in the second, and that gain is counted. One that runs out of steps may have up to 50 meV left. The size correction (after Kumagai and Oba) uses a static permittivity of 10.5.", "Where Fe has a partly filled d or f shell, its levels are less sure, since r²SCAN misplaces such a shell.", "An electron that might trap itself beside it wasn't sought. Only the nearest neighbours are listed, so longer bonds may be left out.", "The remaining notes are on the crystal's structure and ground state.", "Without spin–orbit coupling, a narrow gap in r²SCAN+rVV10 of a compound of Sb, Te, Hg or Tl can be too wide as well as too narrow.", "With spin–orbit coupling a gap in r²SCAN+rVV10 is usually too narrow, so it needn't be nearer the real one than the gap without."], "caution": "Some of these results are doubtful; see the notes after them.", "values": {"host_band_gap_eV": 1.57, "stable_charges": [1, 0], "transition_levels": [{"charges": "+1/0", "above_valence_band_eV": 0.41, "below_conduction_band_eV": 1.16}], "formation_energy_with_fermi_level_at_valence_band_top_eV": {"+1": 0.08, "0": 0.49, "-1": 2.09}, "formation_energy_with_fermi_level_in_mid_gap_eV": 0.49, "growth_for_these_energies": {"favours_the_defect": "most", "chemical_potentials_from_elements_at_0_K_eV": {"Fe": 0.0, "Cd": -0.83}, "in_equilibrium_with": ["solid FeTe from the Materials Project"]}, "unpaired_electrons": {"+1": 5, "0": 4}, "capture_of_a_carrier": {"charge_before": 1, "captures": "electron", "zero_phonon_line_eV": 1.16, "relaxation_energy_eV": 0.15, "mean_phonon_energy_meV": 16, "huang_rhys_factor": 9.5, "classical_barrier_to_nonradiative_capture_eV": 1.65, "emission_peak_if_radiative_eV": 1.01, "emission_width_at_300_K_eV": 0.21}}, "measured": ["Measured on CdTe (F-43m): defect level above the valence band 0.6 eV (for Fe, donor, isolated Fe impurity).", "Measured on CdTe (F-43m): defect level above the valence band 0.6 eV (for Fe, donor, isolated impurity).", "Measured on CdTe (F-43m): defect level above the valence band 0.13 eV (for Fe, donor (0/+), substitutional on cation site)."], "structure": {"cell": {"a": 6.52}, "sites": [["Cd", "4a", 0, 0, 0], ["Te", "4c", 0.25, 0.25, 0.25]], "relaxed_in": "r²SCAN+rVV10", "starting_structure": "a measured one from the Crystallography Open Database"}, "ground_state": {"method": "r²SCAN+rVV10", "program": "our DFT code", "energy_above_hull_meV_per_atom": 0, "magnetic_order": "none"}, "notes_on_the_results": {"notes": ["Aligned by the mean electrostatic potential, HSE06's valence-band top lies 0.22 eV below r²SCAN+rVV10's, and its conduction-band bottom 0.19 eV above r²SCAN+rVV10's, whose gap is 1.17 eV with the supercell's settings. These values leave out spin–orbit coupling, which narrows the ground state's gap by 0.26 eV. Unless it is said below, a deep level stays put while those edges move, so its depth changes by that edge's shift.", "With r²SCAN+rVV10, VASP also relaxed the states that are stable or nearly so in a larger supercell, of 128 atoms whose images lie 18.4 Å apart, and corrected them likewise. That changed their energies by −0.04 eV at +1, −0.01 eV at 0 and −0.01 eV at −1. The results include those changes, while the structures, the relaxation that follows a capture and any other state's energy are the first cell's. Counting from the valence-band top, the first cell alone gave (+1/0) at 0.39 eV.", "No negative state was found to be stable in the gap (though the crossing (0/−1) lies only 0.03 eV inside the conduction band).", "At a charge of 0, with four unpaired electrons and 94% of the atoms' spin on one Fe, it has 4 Te at 2.67 Å, where Cd had 4 Te at 2.82 Å. At a charge of +1, with five unpaired electrons and 84% of the atoms' spin on one Fe, it has 4 Te at 2.64 Å, where Cd had 4 Te at 2.82 Å.", "At a charge of +1 the defect can capture an electron from the conduction-band bottom, which frees 1.16 eV. The atoms then move, by 1.7 amu^½ Å in mass-weighted distance, and give 0.15 eV to phonons, so the emission peaks at 1.01 eV. Of that relaxation, 0.06 eV is the correction for the cell's size, mostly for the ions' polarisation beyond it. The motion and its forces are only those within the cell. By the forces that set off that motion, the phonons' mean energy is 16 meV, and so the Huang–Rhys factor is 9.5. That makes the band 0.12 eV wide at half its height in the cold, and 0.21 eV at 300 K. The two states' parabolas cross 1.6 eV up, which is the classical barrier to capture without light. Any error in HSE06's gap passes into these energies. Stiff modes rule the phonons' mean energy, so the Huang–Rhys factor is a lower bound. This isn't the light of a transition within Fe's own d or f shells, which wasn't calculated. In our tests in GaN, this method's emission peaks were 0.15 to 0.9 eV too low.", "With the Fermi level at the valence-band top, the formation energy is 1.92 eV at a charge of +2. By these runs that charge is never stable, and in a larger cell the defect may not keep it.", "The functionals r²SCAN+rVV10, HSE06 and DD-RSH-CAM disagree on whether this defect can turn positive (a donor level): in r²SCAN+rVV10 it is stable at a charge of +1 and 0; in HSE06 and DD-RSH-CAM at 0. A level counts here however deep it is, and needn't dope the crystal. No level has a value in two of them. These results aren't independent: each hybrid starts from r²SCAN+rVV10's structures and spins and tries no other charge, and r²SCAN+rVV10 takes HSE06's band edges."]}, "run_times": {"this_property": ["Our DFT code, r²SCAN single point, 2 runs (2 atoms): 2 s (5×5×5 k-mesh) and 3 s (8×8×8 k-mesh) on 4 vCPUs (Intel Xeon 6975P-C).", "Our DFT code, r²SCAN single point with band energies, 3 runs (2 atoms): from 3 s (7×7×7 k-mesh, bands at 4 k-points) to 5 s (5×5×5 k-mesh, bands at 2 k-points) on 4 vCPUs, summing to 12 s.", "Our DFT code, HSE06 single point (2 atoms, 6×6×6 k-mesh): 4 s on 16 vCPUs (AMD EPYC).", "Our DFT code, r²SCAN DFPT Γ-point phonons, permittivity and Born charges with their ground state (2 atoms, 7×7×7 k-mesh, 10×10×10 k-mesh for the density and further k-points of its own for the field's response): 36 s on 4 vCPUs (AMD EPYC).", "pydefect, finite-size charge corrections, 28 runs: 2 to 3 s each on 4 vCPUs, summing to 64 s.", "Its runs, timed or not, include those on the perfect crystal, and any on an element, but not those behind its hull of competing phases."]}}